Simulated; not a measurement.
{"material": "amorphous Al₀.₈Ta₀.₂O₁.₇ on Si", "family": "amorphous insulators on silicon, germanium and other cubic channels", "design": {"channel": "Si", "host": "Al", "guest": "Ta", "share": 0.2, "nitrogen": 0}, "what": "band alignment of amorphous Al₀.₈Ta₀.₂O₁.₇ and Si(001), as the mean of 10 stacks", "method": "A stack is periodic, with two abrupt interfaces on Si(001), and has no native oxide, interlayer or hydrogen. No fixed charge is added. The insulator has just enough extra anions to take the electrons of the faces' cut bonds. The insulator was melted and quenched between the faces by the learned potential PET-MAD, with every mass set to 25 u, under restraints that keep the channel whole, its back bonds free of anions, the anions apart and the film unpolarised. Then r²SCAN relaxed it for up to about eight steps at one k-point, with the channel's inner planes held, and lined up the two sides by the potentials at their atoms. The insulator's edges are medians over 6 cells of the glass alone, which PET-MAD quenched and r²SCAN relaxed. They are from PBE0 with 1/ε∞ of exact exchange, in one snapshot of PET-MAD's zero-point and 300 K vibrations. The channel's edges are HSE06's at r²SCAN's lattice, with the valence edge raised as spin–orbit coupling raises r²SCAN's. The code is our DFT code, but for the channel's lattice and spin–orbit shift and the glass's ε∞, which are VASP's. VASP is version 6.6.1, in our patched build r9 for the channel, and our patched build r10 for the permittivity. Stacks and cells of the glass are tested by their structures, with limits of our own, and those that fail are left out of the means. A stack fails if no chain of bonds leads through its insulator, if it holds a molecule of N₂, or if it partly crystallised. A cell of the glass fails for either of the last two reasons, and also counts as partly crystallised if neighbouring cations' bond-order vectors q₆ overlap by over 0.5 on average. One with a bond between two anions is also run in r²SCAN on 2×2×2 k-points, and fails unless it has a gap of at least 0.5 eV there. Any that fail several tests are counted under only one. The method's own check against measurements was made without these tests. In 5 of the 6 cells of the glass that count, the conduction edge passes over a different number of empty levels in the snapshot than at rest, so its shift with the vibrations is partly a change of level. PET-MAD gives forces in two ways, as the gradient of its energy and by a quicker direct prediction, which needn't agree with it. The glass alone was quenched with the gradient. The stacks, and the glasses in the method's own check against measurements, were quenched with the direct forces. On average, the middles of the stacks' films are 91% as dense as the glass. The optical permittivity is from r²SCAN in VASP.", "check_against_measurements": {"summary": "This method failed its check, against internal photoemission from one group on 12 channels and photoemission from seven groups on silicon. Between channels, a change in the insulator's conduction edge over the channel's valence edge was 0.68 eV off (root mean square), where 0.5 was allowed and predicting no change gives 0.70. A change of insulator was 0.69 eV off for electrons, against 0.64, and 0.87 for holes, against 0.92. Without silica, both were about twice as far off as predicting no change. Against internal photoemission, the conduction edges of insulators other than silica lay 0.5 eV too low on silicon, on average, and 0.5 eV too high on germanium. Barriers for holes were 0.7 eV too high on average, and Al₂O₃'s and HfO₂'s on silicon 0.9 to 2.3 eV too high. Nine of the alloy channels weren't compared, SiGe among them. The channel's gap, which the barrier for electrons subtracts, is unchecked, as are the density, the permittivity and the bonds.", "properties": {}}, "caveats": ["The potential feels no long-range field, and it sets where the ions near the interface end up, and so the interface's dipole. Melting eight pairs again in r²SCAN moved their mean barriers by up to 0.7 eV, and the standard errors leave that out.", "A stack has a gap if r²SCAN gives it over 0.3 eV at its one k-point. The others are averaged in, and the mean is unsound if they are the majority.", "By our own rule, a cell is partly crystallised if its cations' strongest Bragg peak is over half a perfect crystal's. Glassy ones have 0.15 to 0.4 of it, and some lie between.", "The hybrid's gaps of these glasses can miss those of real films by about 2 eV either way. Silica's is 9.9 eV against a measured 8.9 (Afanas'ev and Stesmans, 2000)."], "why_null": "On silicon, melts by this potential put the conduction edges of Al₂O₃, AlN and ZrO₂ 0.9 to 1.7 eV below those from internal photoemission, so such melts' barriers are left null where the cations are mostly Al or mostly Zr.", "against_photoemission": "This very pair wasn't compared. In the check's Al₂O₃ on Si, the insulator's conduction edge over the channel's valence edge is 1.37 eV below the median of 4 series of measurements (whose values span 0.6 eV), and the barrier for holes is 1.87 eV above the median of 6 series of measurements (whose values span 1.0 eV). This design may miss by another amount.", "percent_of_stacks_with_a_gap": 60.0, "channel_gap_ev": 1.117, "values": {"electron_barrier_ev": null, "hole_barrier_ev": null, "insulator_gap_ev": 6.841, "density_g_cm3": 4.182, "optical_permittivity": 2.951}, "standard_errors_of_sampling": {"electron_barrier_ev": null, "hole_barrier_ev": null, "insulator_gap_ev": 0.082, "density_g_cm3": 0.045, "optical_permittivity": 0.032}, "standard_deviation_between_stacks_ev": 0.347, "with_the_glass_edges_from": {"r2scan": {"electron_barrier_ev": null, "hole_barrier_ev": null}, "hse06": {"electron_barrier_ev": null, "hole_barrier_ev": null}, "dielectric_dependent_pbe0_at_rest": {"electron_barrier_ev": null, "hole_barrier_ev": null}}, "tests_of_the_structures": {"stacks": {"calculated": 10, "passed": 10}, "cells_of_the_glass": {"calculated": 6, "passed": 6}}, "definitions": "The barrier for holes is the channel's valence edge less the insulator's, and that for electrons is the insulator's conduction edge less the channel's. By our own rule, the glass's valence edge passes over one filled level for every 20 anions, which in oxides usually puts it 0.2 to 0.7 eV under the highest, and with nitrogen can put it further. Its conduction edge passes over up to as many empty levels that are spread over fewer than ten atoms.", "run_times": ["r²SCAN and HSE06 on the channel's crystal in our DFT code (8 atoms): 26 s on 16 vCPUs (Intel Xeon).", "melt and quench of the insulator on the channel with PET-MAD, 10 runs (239 atoms): 694 to 1,886 s each on 16 vCPUs (AMD EPYC, Intel Xeon).", "r²SCAN relaxation of the stack in our DFT code, 10 runs (239 atoms): 108 to 415 s each on 16 vCPUs (AMD EPYC, Intel Xeon).", "melt, quench and vibrations of the glass with PET-MAD, on its energy's gradient, 6 runs (119 atoms): 4,141 to 4,448 s each on 4 vCPUs (AMD EPYC).", "r²SCAN relaxation of the glass in our DFT code, 6 runs (119 atoms): 109 to 292 s each on 16 vCPUs (AMD EPYC).", "levels of the glass in our DFT code, once with HSE06 and twice with dielectric-dependent PBE0, 6 runs (119 atoms): 168 to 453 s each on 16 vCPUs (AMD EPYC, Intel Xeon)."]}